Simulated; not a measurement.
{"formula": "Li3Al(BO3)2", "space_group": "P-1", "property": "spin–orbit splittings at the band edges", "method": {"name": "r²SCAN with spin–orbit coupling", "program": "dft", "known_error": "In our tests on 11 semiconductors with no atom heavier than tellurium, r²SCAN's split-off energies were typically 5% under the measured ones (in Carrier and Wei, arXiv:cond-mat/0403409), while its gaps are usually too narrow, and its spin splittings have had only one test against measurement (Sakano et al., arXiv:1205.3005)."}, "notes": ["The bands, and so the gap, were made self-consistent with spin–orbit coupling, with no atom moved.", "The crystal has an inversion, which with time reversal keeps every level twofold, so no band's spins are split.", "Coordinates of k are in the reciprocal axes of the conventional cell.", "The remaining notes are on the crystal's structure and ground state.", "The gap in r²SCAN is typically 20 to 30% too narrow, by our tests."], "caution": "The crystal's structure or ground state is in some doubt; see the notes after the results.", "structure": {"cell": {"a": 4.871, "b": 6.159, "c": 7.879, "alpha": 74.61, "beta": 89.29, "gamma": 89.49}, "sites": [["Li", "2i", 0.1682, 0.2626, 0.3892], ["Li", "2i", 0.1765, 0.9687, 0.7385], ["Li", "2i", 0.3192, 0.1037, 0.0716], ["Al", "2i", 0.3508, 0.4471, 0.7278], ["B", "2i", 0.1642, 0.6732, 0.0901], ["B", "2i", 0.3414, 0.8215, 0.4301], ["O", "2i", 0.1208, 0.3377, 0.8978], ["O", "2i", 0.2085, 0.9904, 0.3192], ["O", "2i", 0.2266, 0.7059, 0.592], ["O", "2i", 0.2924, 0.8366, 0.9681], ["O", "2i", 0.3103, 0.5139, 0.2167], ["O", "2i", 0.3882, 0.2419, 0.6045]], "relaxed_in": "r²SCAN", "starting_structure": "a measured one from the Crystallography Open Database"}, "values": {"r²SCAN_gap_without_the_coupling_eV": 5.72, "r²SCAN_gap_with_the_coupling_eV": 5.72, "valence_top_at": "zone-boundary point k = (0.5, 0.5, 0)", "conduction_bottom_at": "Γ", "valence_spin_splitting_meV": 0, "valence_spin_splitting_coefficient_α_eV_Å": 0, "conduction_spin_splitting_meV": 0, "conduction_spin_splitting_coefficient_α_eV_Å": 0}, "ground_state": {"method": "r²SCAN", "program": "dft", "energy_above_hull_meV_per_atom": 16, "magnetic_order": "none"}, "notes_on_the_results": {"notes": ["Without the coupling, neither edge is a threefold level that lies clear of the other bands, so no split-off energy is given.", "The remaining notes are on the crystal's structure and ground state.", "Learned potentials relaxed some other structures of this formula and put them higher, and DFT didn't calculate them, so one may still be lower."]}, "run_times": {"this_property": ["r²SCAN+SOC single point with band energies (24 atoms, 48 k-points, with a search for the band edges over many further k-points): 17 s on 16 vCPUs (AMD EPYC)."]}}